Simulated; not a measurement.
{"series": "A metal's adatom takes a ligand from the terrace and desorbs (the metal and its face: Mo on Mo(110); the atoms of that element that it already has: 2; its other ligands, which are O atoms: 0; the atoms of that element on the cell's terrace: 4)", "what_changes": "the element that it takes", "about": "These values are gathered from the members' own records, and the series may have further members that aren't given here. A pair of members is compared in the methods that have both. The methods disagree on it if two put it in opposite orders, each by more than any stated margin, and it's otherwise too close to tell if one is within that margin. Signs are counted likewise. A percentage is null where the mean size is within the margin. Agreement between methods doesn't show that they're right.", "quantities": [{"quantity": "the barrier to the ligand's uptake, from the lowest earlier minimum, in eV", "methods_and_checks": ["Plane-wave PAW DFT on slabs in the DFT code, with no zero-point terms. A learned potential proposed the structures, r²SCAN+rVV10 converged them, and any other method is a single point on those. This sort of step hasn't been checked against measurements. In a related check of 14 measured bonds of H, O, Cl and I atoms to metals, r²SCAN+rVV10 overbound by a mean 12% (28% in the four with a halogen), where RPBE erred by 5%. RPBE has no dispersion term, so can put a state that dispersion binds, as it does a large adsorbed molecule, far too high. The methods' agreement is therefore also counted without it. Each member's path starts from just one arrangement. So a difference of several tenths of an eV, or as much as a barrier itself, may only reflect the side from which the ligand comes, or a missed path."], "members": [{"member": "O", "note": "Its own record lists a doubt. One of its adsorbed product's ligands still sits in a hollow of the terrace. Its path ends 0.32 eV above the lowest adsorbed product found.", "r²SCAN+rVV10": 1.4, "rev-vdW-DF2": 1.3, "RPBE": 1.34}, {"member": "F", "note": "Its own record lists a doubt. It counts from a form of the surface 0.12 eV below the prepared one. The barrier counts from before a move of 1.0 Å to the path's start, whose own saddle wasn't located. Its path ends 0.20 eV above the lowest adsorbed product found. ", "r²SCAN+rVV10": 0.93, "rev-vdW-DF2": 0.89, "RPBE": 0.9}, {"member": "Cl", "note": "Another ligand's bond also changes on the way, so the path isn't that of this uptake alone."}, {"member": "Br", "note": "Another ligand's bond also changes on the way, so the path isn't that of this uptake alone."}, {"member": "I", "note": "Its own record lists a doubt. At the barrier's saddle another adsorbed I moves most. The barrier counts from before a move of 1.5 Å to the path's start, whose own saddle wasn't located.", "r²SCAN+rVV10": 0.21, "rev-vdW-DF2": 0.24, "RPBE": 0.27}], "agreement": {"margin": 0.03, "all methods but RPBE": {"on_each_member's_sign": {"agree": 3, "disagree": 0}, "on_each_pair's_order": {"agree": 3, "disagree": 0}}, "all methods": {"on_each_member's_sign": {"agree": 3, "disagree": 0}, "on_each_pair's_order": {"agree": 3, "disagree": 0}}, "rev-vdW-DF2 against r²SCAN+rVV10": {"on_each_member's_sign": {"agree": 3, "disagree": 0}, "on_each_pair's_order": {"agree": 3, "disagree": 0}, "mean_difference": -0.0367, "mean_absolute_difference_as_percent_of_the_mean_size": 6.7, "mean_absolute_difference_in_changes_between_members_as_percent_of_their_mean_size": 10.9}, "RPBE against r²SCAN+rVV10": {"on_each_member's_sign": {"agree": 3, "disagree": 0}, "on_each_pair's_order": {"agree": 3, "disagree": 0}, "mean_difference": -0.01, "mean_absolute_difference_as_percent_of_the_mean_size": 5.9, "mean_absolute_difference_in_changes_between_members_as_percent_of_their_mean_size": 10.1}}}, {"quantity": "the reaction energy of the ligand's uptake, to the lowest adsorbed product found, in eV", "methods_and_checks": ["Plane-wave PAW DFT on slabs in the DFT code, with no zero-point terms. A learned potential proposed the structures, r²SCAN+rVV10 converged them, and any other method is a single point on those. This sort of step hasn't been checked against measurements. In a related check of 14 measured bonds of H, O, Cl and I atoms to metals, r²SCAN+rVV10 overbound by a mean 12% (28% in the four with a halogen), where RPBE erred by 5%. RPBE has no dispersion term, so can put a state that dispersion binds, as it does a large adsorbed molecule, far too high. The methods' agreement is therefore also counted without it."], "members": [{"member": "O", "note": "Its own record lists a doubt. One of its adsorbed product's ligands still sits in a hollow of the terrace.", "r²SCAN+rVV10": 0.71, "rev-vdW-DF2": 0.65, "RPBE": 0.5}, {"member": "F", "note": "Its own record lists a doubt. It counts from a form of the surface 0.12 eV below the prepared one.", "r²SCAN+rVV10": 0.64, "rev-vdW-DF2": 0.55, "RPBE": 0.35}, {"member": "Cl", "note": "Its own record lists a doubt.", "r²SCAN+rVV10": 0.64, "rev-vdW-DF2": 0.69, "RPBE": 0.77}, {"member": "Br", "note": "Its own record lists a doubt.", "r²SCAN+rVV10": 0.34, "rev-vdW-DF2": 0.41, "RPBE": 0.5}, {"member": "I", "note": "Its own record lists a doubt.", "r²SCAN+rVV10": -0.1, "rev-vdW-DF2": -0.01, "RPBE": 0.01}], "agreement": {"margin": 0.03, "all methods but RPBE": {"on_each_member's_sign": {"agree": 4, "disagree": 0, "too_close_to_tell": 1}, "on_each_pair's_order": {"agree": 8, "disagree": 1, "too_close_to_tell": 1}}, "all methods": {"on_each_member's_sign": {"agree": 4, "disagree": 0, "too_close_to_tell": 1}, "on_each_pair's_order": {"agree": 6, "disagree": 2, "too_close_to_tell": 2}}, "rev-vdW-DF2 against r²SCAN+rVV10": {"on_each_member's_sign": {"agree": 4, "disagree": 0, "too_close_to_tell": 1}, "on_each_pair's_order": {"agree": 8, "disagree": 1, "too_close_to_tell": 1}, "mean_difference": 0.012, "mean_absolute_difference_as_percent_of_the_mean_size": 14.8, "mean_absolute_difference_in_changes_between_members_as_percent_of_their_mean_size": 25.5}, "RPBE against r²SCAN+rVV10": {"on_each_member's_sign": {"agree": 4, "disagree": 0, "too_close_to_tell": 1}, "on_each_pair's_order": {"agree": 6, "disagree": 2, "too_close_to_tell": 2}, "mean_difference": -0.02, "mean_absolute_difference_as_percent_of_the_mean_size": 37.0, "mean_absolute_difference_in_changes_between_members_as_percent_of_their_mean_size": 64.6}}}, {"quantity": "the desorption energy of the lowest adsorbed product found, in eV", "methods_and_checks": ["Plane-wave PAW DFT on slabs in the DFT code, with no zero-point terms. A learned potential proposed the structures, r²SCAN+rVV10 converged them, and any other method is a single point on those. This sort of step hasn't been checked against measurements. In a related check of 14 measured bonds of H, O, Cl and I atoms to metals, r²SCAN+rVV10 overbound by a mean 12% (28% in the four with a halogen), where RPBE erred by 5%. RPBE has no dispersion term, so can put a state that dispersion binds, as it does a large adsorbed molecule, far too high. The methods' agreement is therefore also counted without it."], "members": [{"member": "O", "note": "Its own record lists a doubt. One of its adsorbed product's ligands still sits in a hollow of the terrace.", "r²SCAN+rVV10": 6.83, "rev-vdW-DF2": 6.21, "RPBE": 4.48}, {"member": "F", "note": "Its own record lists a doubt.", "r²SCAN+rVV10": 4.35, "rev-vdW-DF2": 4.36, "RPBE": 3.11}, {"member": "Cl", "note": "Its own record lists a doubt.", "r²SCAN+rVV10": 5.45, "rev-vdW-DF2": 5.41, "RPBE": 3.35}, {"member": "Br", "note": "Its own record lists a doubt.", "r²SCAN+rVV10": 6.01, "rev-vdW-DF2": 5.97, "RPBE": 3.8}, {"member": "I", "note": "Its own record lists a doubt.", "r²SCAN+rVV10": 6.79, "rev-vdW-DF2": 6.74, "RPBE": 4.26}], "agreement": {"margin": 0.03, "all methods but RPBE": {"on_each_member's_sign": {"agree": 5, "disagree": 0}, "on_each_pair's_order": {"agree": 9, "disagree": 1}}, "all methods": {"on_each_member's_sign": {"agree": 5, "disagree": 0}, "on_each_pair's_order": {"agree": 9, "disagree": 1}}, "rev-vdW-DF2 against r²SCAN+rVV10": {"on_each_member's_sign": {"agree": 5, "disagree": 0}, "on_each_pair's_order": {"agree": 9, "disagree": 1}, "mean_difference": -0.148, "mean_absolute_difference_as_percent_of_the_mean_size": 2.6, "mean_absolute_difference_in_changes_between_members_as_percent_of_their_mean_size": 20.2}, "RPBE against r²SCAN+rVV10": {"on_each_member's_sign": {"agree": 5, "disagree": 0}, "on_each_pair's_order": {"agree": 10, "disagree": 0}, "mean_difference": -2.09, "mean_absolute_difference_as_percent_of_the_mean_size": 35.4, "mean_absolute_difference_in_changes_between_members_as_percent_of_their_mean_size": 44.9}}}, {"quantity": "the reaction energy, to the product in the gas, in eV", "methods_and_checks": ["Plane-wave PAW DFT on slabs in the DFT code, with no zero-point terms. A learned potential proposed the structures, r²SCAN+rVV10 converged them, and any other method is a single point on those. This sort of step hasn't been checked against measurements. In a related check of 14 measured bonds of H, O, Cl and I atoms to metals, r²SCAN+rVV10 overbound by a mean 12% (28% in the four with a halogen), where RPBE erred by 5%. RPBE has no dispersion term, so can put a state that dispersion binds, as it does a large adsorbed molecule, far too high. The methods' agreement is therefore also counted without it."], "members": [{"member": "O", "note": "Its own record lists a doubt. One of its adsorbed product's ligands still sits in a hollow of the terrace.", "r²SCAN+rVV10": 7.55, "rev-vdW-DF2": 6.86, "RPBE": 4.99}, {"member": "F", "note": "Its own record lists a doubt. It counts from a form of the surface 0.12 eV below the prepared one.", "r²SCAN+rVV10": 4.99, "rev-vdW-DF2": 4.91, "RPBE": 3.46}, {"member": "Cl", "note": "Its own record lists a doubt.", "r²SCAN+rVV10": 6.09, "rev-vdW-DF2": 6.1, "RPBE": 4.11}, {"member": "Br", "note": "Its own record lists a doubt.", "r²SCAN+rVV10": 6.35, "rev-vdW-DF2": 6.38, "RPBE": 4.3}, {"member": "I", "note": "Its own record lists a doubt.", "r²SCAN+rVV10": 6.69, "rev-vdW-DF2": 6.73, "RPBE": 4.27}], "agreement": {"margin": 0.03, "all methods but RPBE": {"on_each_member's_sign": {"agree": 5, "disagree": 0}, "on_each_pair's_order": {"agree": 10, "disagree": 0}}, "all methods": {"on_each_member's_sign": {"agree": 5, "disagree": 0}, "on_each_pair's_order": {"agree": 9, "disagree": 0, "too_close_to_tell": 1}}, "rev-vdW-DF2 against r²SCAN+rVV10": {"on_each_member's_sign": {"agree": 5, "disagree": 0}, "on_each_pair's_order": {"agree": 10, "disagree": 0}, "mean_difference": -0.138, "mean_absolute_difference_as_percent_of_the_mean_size": 2.7, "mean_absolute_difference_in_changes_between_members_as_percent_of_their_mean_size": 27.4}, "RPBE against r²SCAN+rVV10": {"on_each_member's_sign": {"agree": 5, "disagree": 0}, "on_each_pair's_order": {"agree": 9, "disagree": 0, "too_close_to_tell": 1}, "mean_difference": -2.11, "mean_absolute_difference_as_percent_of_the_mean_size": 33.3, "mean_absolute_difference_in_changes_between_members_as_percent_of_their_mean_size": 43.7}}}]}